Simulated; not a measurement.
{"formula": "ErNiSb", "space_group": "F-43m", "property": "relaxed structure and formation energy", "method": {"name": "r²SCAN", "program": "our DFT code", "known_error": "On compounds of trivalent lanthanides with 4f in the core in our tests, it missed measured volumes by 1.5% and five formation enthalpies by 0.1 eV per atom on average. Its competing phases and elements may have used one too. Put on one zero, their energies agreed within 0.13 meV per atom in nine of ten, but about one magnetic run in fifty ended in another state."}, "notes": ["A learned potential took the relaxation's first steps, and DFT finished it. No distortion of lower symmetry was looked for, except any that an order of spins or orbitals brings, so the crystal may be unstable against one.", "The values with spin–orbit coupling rest on a further run, with no atom moved. All the others leave it out.", "The hull is built from a list of measured and predicted phases of these elements, in the same method. Most of those were relaxed by a learned potential and then loosely by DFT, which in a few left the potential's cell as it was.", "Er is calculated as trivalent, with its 4f electrons held in the core, so their moment and levels are left out. Its PAW file is pslibrary's, regenerated with an added f projector that was set by agreement with VASP.", "Its values with spin–orbit coupling are our DFT code's without it, plus the changes that VASP finds in r²SCAN, since our DFT code can't add it with our PAW files that hold 4f electrons in the core."], "caution": "Some of these results are doubtful; see the notes after them.", "structure": {"cell": {"a": 6.268}, "sites": [["Er", "4a", 0, 0, 0], ["Ni", "4c", 0.25, 0.25, 0.25], ["Sb", "4b", 0.5, 0.5, 0.5]], "relaxed_in": "r²SCAN", "before_relaxation": {"source": "a measured one from the Crystallography Open Database", "space_group": "F-43m", "cell": {"a": 6.271}, "sites": [["Er", "4a", 0, 0, 0], ["Ni", "4c", 0.25, 0.25, 0.25], ["Sb", "4b", 0.5, 0.5, 0.5]]}}, "values": {"formation_energy_eV_per_atom": -1.01, "energy_above_hull_meV_per_atom": 0, "band_gap_eV": 0.38, "gap_is_direct": false, "least_direct_gap_eV": 1.32, "density_g_per_cm3": 9.38, "volume_Å3_per_atom": 20.52, "magnetic_order_without_4f_moments": "none", "formation_energy_with_spin_orbit_eV_per_atom": -1.006, "band_gap_with_spin_orbit_eV": 0.37, "least_direct_gap_with_spin_orbit_eV": 1.24, "dimensions_of_bonding": 3, "is_polar": false, "nearest_neighbours_Å": {"Er–Ni": 2.71, "Ni–Sb": 2.71}, "neighbours": {"Er": "4 Ni at 2.71 Å and 6 Sb at 3.13 Å", "Ni": "4 Sb at 2.71 Å and 4 Er at 2.71 Å", "Sb": "4 Ni at 2.71 Å and 6 Er at 3.13 Å"}, "lowest_mixture_of_other_formulas": [{"formula": "ErSb", "space_group": "Fm-3m", "share_of_atoms": 0.667, "formation_energy_eV_per_atom": -1.329, "structure_is_from": "the Materials Project"}, {"formula": "Ni", "share_of_atoms": 0.333}], "energy_above_that_mixture_meV_per_atom": -123}, "measured": ["Measured at an unlisted temperature: a = 6.271 Å (Proc. Rare Earth Res. Conf., 11th 2, 642, 1974; COD 1524278). The relaxed volume is 0.1% smaller.", "Measured: volume 20.55 Å³/atom (diffraction)."], "notes_on_the_results": {"notes": ["With a gap as narrow as this crystal's, r²SCAN can put the wrong valley lowest, as it does in Ge.", "The formation energy is relative to hcp Er (with weak ferromagnetic 5d moments in r²SCAN; another order or stacking of that metal may lie slightly lower), ferromagnetic fcc Ni and rhombohedral Sb.", "Learned potentials relaxed some other structures of this formula and put them higher, and DFT didn't calculate them. The nearest is in space group P6_3/mmc, and is estimated to lie about 60 meV per atom higher.", "The relaxed crystal is itself among the listed phases, one from the Materials Project, and the Materials Project or the COD lists a sample in its space group.", "Formation energies here have false steps from one lanthanide to the next. The energy above the hull mostly cancels these steps. These calculations overstate the lanthanides' contraction. In our r²SCAN tests against measured cells, insulators' volumes were typically 2% too large with Pr or Nd and 1 to 2% too small with Dy to Tm, against 0.5% too large with Y, La or Lu.", "No moments survive from a start with parallel spins.", "The band gap is indirect, from Γ to X. The least direct gap lies at a point near k = (0.17, 0.06, 0). Here k is in the reciprocal axes of the conventional cell.", "In VASP's r²SCAN, the gap with spin–orbit coupling is 0.37 eV, against 0.38 eV without it.", "Without spin–orbit coupling, a narrow gap in r²SCAN of a compound of Sb, Te, Hg or Tl can be too wide as well as too narrow."]}, "run_times": {"relaxation_and_ground_state": ["Our DFT code, r²SCAN single point, 5 runs (3 atoms): from 6 s (9×9×9 k-mesh) to 9 s (5×5×5 k-mesh, spin-polarised) on 4 vCPUs (AMD EPYC), summing to 36 s.", "Our DFT code, r²SCAN relaxation (3 atoms, 7×7×7 k-mesh, 4 steps): 9 s on 4 vCPUs (AMD EPYC).", "Our DFT code, r²SCAN single point with band energies, 3 runs (3 atoms, 7×7×7 k-mesh): from 7 s (bands at 11 k-points) to 8 s (bands at 73 k-points) on 4 vCPUs (AMD EPYC), summing to 22 s."]}}